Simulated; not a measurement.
{"formula": "GaCrSbO6", "space_group": "P4_2nm", "property": "lattice thermal conductivity", "of": {"temperature_K": 600}, "method": {"name": "the phonons' Boltzmann equation with three-phonon, four-phonon and isotope scattering but none by spins, and wave-like tunnelling between branches, on forces from r²SCAN+U", "program": "The DFT code, phono3py 4.13 and FourPhonon 1.3, with our own scripts for the force constants", "known_error": "In our test of r²SCAN near 300 K on 44 crystals that are bonded in three dimensions, it lay typically 13% above single crystals' measured values and 50% above polycrystals', and one in ten was off by a factor of 2. None of those was a metal or a magnet, or held hydrogen."}, "notes": ["The crystal is taken as perfectly ordered, and any mixing of its elements on one kind of site, as in a solid solution, would usually lower the conductivity, and greatly if their masses differ widely.", "The conductivity is a mean over directions, for the perfect lattice as it is at 0 K, whether or not that survives to this temperature.", "The force constants were fitted to the forces in 40 randomly displaced supercells, with Born charges found by perturbation theory with PBEsol+U, on the crystal as relaxed in that, with a U of 2.8 eV on Cr.", "The forces are those of the antiferromagnetic state that was calculated, at 0 K. Heat that the spins carry is left out, and so is their scattering of phonons. That scattering would lower the lattice's part, above all where the spins are disordered. In our test at 300 K, MnF₂, MnO and MnTe, and NiO and Fe₂O₃ with a U, came out at 0.7 to 1.4 times their measured conductivities, but Cr₂O₃ at 3.4 times.", "The strongest bonds set the cubic forces' share, which says little of a loosely held atom.", "The carriers' medians are weighted by the heat that each mode carries, and that of the free path needn't be the product of the other two. These medians follow whichever modes still carry the heat, so more scattering can raise them.", "Branches are counted from the lowest at each wavevector.", "The phonons' mesh has 405 wavevectors, and a listed mode's share of the heat is that of all its equivalent wavevectors together. The modes nearest Γ also stand for the longer waves that the mesh misses, so their shares, and those of the lowest frequencies, depend on the mesh.", "Tunnelling between branches is in the conductivity, and is left out of the shares of the heat and of the medians.", "The heat capacity and the diffusivity too are the vibrations' alone.", "Wavevectors q are in the reciprocal axes of the conventional cell.", "The values leave out spin–orbit coupling.", "The remaining notes are on the crystal's structure and ground state.", "r²SCAN+U can choose the wrong magnetic order, or give one to a crystal that really has none."], "caution": "The crystal's structure or ground state is in some doubt; see the notes after the results.", "values": {"conductivity_W_per_m_K": 7.4, "conductivity_by_axis_W_per_m_K": {"a": 7.3, "b": 7.3, "c": 7.5}, "isotopically_pure_conductivity_W_per_m_K": 7.4, "conductivity_in_100_nm_grains_W_per_m_K": 5.6, "conductivity_by_axis_within_one_100_nm_grain_W_per_m_K": {"a": 5.7, "b": 5.7, "c": 5.5}, "frequency_below_which_heat_is_carried_in_100_nm_grains_cm-1": {"50%": 111, "90%": 273}, "percent_of_heat_by_the_lowest_three_branches_in_100_nm_grains": 63, "lattice_thermal_diffusivity_mm2_per_s": 2.0, "isochoric_heat_capacity_MJ_per_m3_K": 3.66, "heat_carriers": {"median_free_path_nm": 19, "median_speed_km_per_s": 3.9, "median_lifetime_ps": 4.0, "percent_of_heat_capacity_that_carries_half_the_heat": 0.96}, "frequency_below_which_heat_is_carried_cm-1": {"50%": 93, "90%": 236}, "percent_of_heat_by_frequency_cm-1": {"0 to 50": 16, "50 to 100": 39, "100 to 150": 25, "150 to 200": 8, "200 to 250": 4, "250 to 300": 3, "300 to 350": 2, "over 350": 4}, "percent_of_heat_by_branch": {"1": 29, "2": 19, "3": 23, "4": 3, "5": 7, "6": 1, "7 to 54": 18}, "modes_that_carry_the_most_heat": [{"branch": 3, "at": "q = (1/9, 0, 0)", "equivalent_wavevectors": 4, "frequency_cm-1": 58, "speed_km_per_s": 7.0, "lifetime_ps": 19, "percent_of_heat": 5.9}, {"branch": 3, "at": "q = (0, 0, 1/5)", "equivalent_wavevectors": 2, "frequency_cm-1": 64, "speed_km_per_s": 8.6, "lifetime_ps": 26, "percent_of_heat": 5.5}, {"branch": 1, "at": "q = (1/9, 0, 1/5)", "equivalent_wavevectors": 8, "frequency_cm-1": 45, "speed_km_per_s": 4.0, "lifetime_ps": 24, "percent_of_heat": 4.1}, {"branch": 3, "at": "q = (1/9, 0, 1/5)", "equivalent_wavevectors": 8, "frequency_cm-1": 83, "speed_km_per_s": 7.2, "lifetime_ps": 6.6, "percent_of_heat": 3.6}, {"branch": 2, "at": "q = (1/9, 0, 1/5)", "equivalent_wavevectors": 8, "frequency_cm-1": 55, "speed_km_per_s": 5.1, "lifetime_ps": 8.2, "percent_of_heat": 2.2}, {"branch": 1, "at": "q = (2/9, 1/9, 1/5)", "equivalent_wavevectors": 16, "frequency_cm-1": 70, "speed_km_per_s": 4.4, "lifetime_ps": 7.4, "percent_of_heat": 2.2}, {"branch": 1, "at": "q = (1/9, 0, 0)", "equivalent_wavevectors": 4, "frequency_cm-1": 32, "speed_km_per_s": 3.8, "lifetime_ps": 23, "percent_of_heat": 2.2}, {"branch": 1, "at": "q = (1/9, 1/9, 0)", "equivalent_wavevectors": 4, "frequency_cm-1": 34, "speed_km_per_s": 2.8, "lifetime_ps": 50, "percent_of_heat": 2.2}], "heat_capacity_weighted_anharmonic_linewidth_percent_of_frequency": 3.0, "cubic_forces_at_classical_thermal_displacements_percent_of_harmonic": 19, "four_phonon_percent_of_heat_carrying_phonons_scattering": 6, "tunnelling_percent_of_conductivity": 11}, "structure": {"cell": {"a": 4.528, "c": 9.055}, "sites": [["Ga", "2a", 0, 0, 0], ["Cr", "2a", 0, 0, 0.3319], ["Sb", "2a", 0, 0, 0.6651], ["O", "4c", 0.1921, 0.1921, 0.1686], ["O", "4c", 0.1942, 0.1942, 0.4945], ["O", "4c", 0.2029, 0.2029, 0.8325]], "relaxed_in": "r²SCAN+U (U = 1 eV on Cr)", "starting_structure": "a calculated one from the Alexandria database"}, "ground_state": {"method": "r²SCAN+U", "program": "dft", "energy_above_hull_meV_per_atom": 27, "magnetic_order": "antiferromagnetic", "kind_of_order_is_decided_in_this_method": false}, "notes_on_the_results": {"notes": ["The conductivity would be 5% higher without four-phonon scattering, and 1% higher in the relaxation-time approximation.", "Our own correction for the longest sound waves, which phono3py's mesh samples poorly, gives 12% of the conductivity.", "The grains' walls are taken to scatter every phonon. The conductivity in grains includes 0.83 W/(m K) of tunnelling, which was calculated again with the walls' scattering added to the modes' widths. The values by axis within one grain include tunnelling.", "Tunnelling isn't calculated again for the mean values without four-phonon scattering and with one isotope of each element, but is held at 0.82 W/(m K).", "By the fitted force constants, the lowest optical mode at Γ is 118 cm⁻¹, moving the atoms mostly perpendicular to c, with 60% of its kinetic energy on Sb and 29% on Ga; and the lowest mode of the waves that double the cell, at Z, is 62 cm⁻¹, moving the atoms mostly perpendicular to c, with 41% of its kinetic energy on Sb, 23% on Ga, 22% on O and 14% on Cr. A mode can be low because its atoms are heavy, so these shares needn't show which atom is held most loosely.", "A separate calculation of its harmonic spectrum, by frozen waves, found no imaginary mode at its own wavevectors.", "The remaining notes are on the crystal's structure and ground state.", "The magnetic order is undecided, since the lowest states are too close to rank with confidence.", "The gap depends on the order: in r²SCAN+U and on the same k-points, another state, with a net moment of 2.0 μB per formula unit, has a gap that is 0.29 eV narrower.", "In our tests on oxides of tetravalent or pentavalent Cr, so narrow a gap in r²SCAN with a U was typically a quarter of HSE06's. So it may be several times too narrow, though the only one that we could set against measurement was too wide."]}, "run_times": {"this_property": ["Drawing of randomly displaced supercells: 3 s on 4 vCPUs (AMD EPYC).", "r²SCAN+U single point, 44 runs (spin-polarised): from 54 s (108 atoms, 6 k-points) to 8.2 min (180 atoms, 2×2×2 k-mesh) on 16 vCPUs, summing to 1.8 h.", "PBEsol+U single point, 2 runs (36 atoms, 32 k-points, spin-polarised): 21 to 26 s each on 4 vCPUs (AMD EPYC).", "PBEsol+U single point, 2 runs (36 atoms, spin-polarised): 19 s (100 k-points) and 20 s (128 k-points) on 16 vCPUs (AMD EPYC).", "PBEsol+U search for the lowest filling of the orbitals (36 atoms, 9 k-points, spin-polarised, light settings): 1.7 min on 4 vCPUs (AMD EPYC).", "PBEsol+U relaxation (36 atoms, 75 k-points, spin-polarised, 6 steps): 25 s on 16 vCPUs (AMD EPYC).", "PBEsol+U single point with band energies, 2 runs (36 atoms, 100 k-points, spin-polarised): 30 s (bands at 18 k-points) and 38 s (bands at 38 k-points) on 16 vCPUs (AMD EPYC).", "PBEsol+U DFPT permittivity and Born charges with their ground state (36 atoms, 75 k-points, further k-points of its own for the field's response, spin-polarised): 93 s on 16 vCPUs (AMD EPYC).", "phono3py and FourPhonon, phonon Boltzmann transport with three-phonon scattering and randomly sampled four-phonon processes, after a fit of force constants to given forces (18 atoms, 405 three-phonon q-points): 2.9 min on 16 vCPUs (AMD EPYC).", "Together these used 31 vCPU-hours."]}}